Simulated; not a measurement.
{"formula": "Ba2LuInSe5", "space_group": "Cmc2_1", "property": "band gap under pressure", "method": {"name": "r²SCAN+rVV10, from cells of slightly less and more volume with the shape and atoms relaxed, at 0 K", "program": "dft", "known_error": "In our tests of r²SCAN on nine mostly stiff crystals without moments, the gap's dE/d ln V was on average 1.0 eV from the measured one and its dE/dP 7 meV per GPa, though a soft crystal's error per GPa can be many times that."}, "notes": ["The remaining notes are on the crystal's structure and ground state.", "The gap in r²SCAN+rVV10 is typically 20 to 30% too narrow, by our tests."], "caution": "Some of these results are doubtful; see the notes after them.", "structure": {"cell": {"a": 4.232, "b": 18.725, "c": 13.304}, "sites": [["Ba", "4a", 0, 0.1179, 0], ["Ba", "4a", 0, 0.1337, 0.3692], ["Lu", "4a", 0, 0.211, 0.664], ["In", "4a", 0, 0.4477, 0.2447], ["Se", "4a", 0, 0.052, 0.6304], ["Se", "4a", 0, 0.291, 0.0274], ["Se", "4a", 0, 0.3116, 0.31], ["Se", "4a", 0, 0.3547, 0.6816], ["Se", "4a", 0, 0.4949, 0.9159]], "relaxed_in": "r²SCAN+rVV10", "starting_structure": "a calculated one from the Open Quantum Materials Database"}, "values": {"gap_slope_with_pressure_meV_per_GPa": -18.0, "gap_slope_with_log_volume_eV": 0.73, "least_direct_gap_slope_with_log_volume_eV": 0.73, "hydrostatic_bulk_modulus_GPa": 40.4}, "ground_state": {"method": "r²SCAN+rVV10", "program": "dft", "energy_above_hull_meV_per_atom": 0, "band_gap_eV": 1.62, "magnetic_order": "none"}, "notes_on_the_results": {"notes": ["With 2% less and more volume (steps of 0.02 in ln V), and the shape and atoms relaxed, the pressure changes by +0.84 and −0.77 GPa, which is a bulk modulus of 40.4 GPa. Each 1% of volume changes a by 0.21%, b by 0.46% and c by 0.33%.", "The r²SCAN+rVV10 gap changes by −14 meV when squeezed and by +15 meV when stretched, so dE/d ln V is 0.73 eV and dE/dP is −18.0 meV per GPa.", "The gap stays direct, so the least direct gap has nearly the same slope.", "A slope of under 1 eV in the volume is within the method's error, so even its sign is unsure."]}, "run_times": {"this_property": ["r²SCAN+rVV10 relaxation in a fixed cell, 6 runs (18 atoms, 80 k-points): from 15 s (1 step) to 87 s (6 steps) on 16 vCPUs, summing to 4.6 min.", "r²SCAN+rVV10 single point with band energies, 3 runs (18 atoms, 20 k-points, bands at 21 k-points): 9 to 22 s each on 16 vCPUs, summing to 51 s.", "Together these used 87 vCPU-minutes."]}}